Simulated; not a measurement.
{"formula": "Tl2LaYS4", "space_group": "P2/m", "property": "band gap", "method": {"name": "HSE06, without phonons or spin–orbit coupling, but for the values that name the coupling", "program": "dft", "known_error": "In our tests on 150 semiconductors to which it gave 1 to 4 eV, HSE06 missed the measured gap by 0.3 eV on average, and was up to about 1 eV too narrow in ionic ones."}, "notes": ["The change that spin–orbit coupling makes to the gap is from HSE06 made self-consistent with it.", "In our tests on 16 gaps under 4 eV, HSE06 with the coupling was 0.2 eV narrower than measured on average, and it can be 1 eV narrower in an ionic crystal.", "Coordinates of k are in the reciprocal axes of the conventional cell."], "structure": {"cell": {"a": 7.15, "b": 4.121, "c": 7.783, "beta": 107.75}, "sites": [["Tl", "1a", 0, 0, 0], ["Tl", "1e", 0.5, 0.5, 0], ["La", "1f", 0, 0.5, 0.5], ["Y", "1g", 0.5, 0, 0.5], ["S", "2m", 0.2476, 0, 0.7063], ["S", "2n", 0.2771, 0.5, 0.298]], "relaxed_in": "r²SCAN+rVV10", "starting_structure": "a calculated one from the Alexandria database"}, "values": {"band_gap_eV": 2.23, "gap_type": "indirect", "valence_top_at": "zone-boundary point k = (0, 0, 0.5)", "conduction_bottom_at": "zone-boundary point k = (0.5, 0.5, −0.5)", "least_direct_gap_eV": 2.49, "least_direct_gap_at": "zone-boundary point k = (0, 0, 0.5)", "band_gap_with_spin_orbit_eV": 2.09, "least_direct_gap_with_spin_orbit_eV": 2.48}, "ground_state": {"method": "r²SCAN+rVV10", "program": "dft", "energy_above_hull_meV_per_atom": 17, "band_gap_eV": 1.88, "band_gap_with_spin_orbit_eV": 1.73, "magnetic_order": "none"}, "run_times": {"this_property": ["HSE06 single point with band energies (8 atoms, 50 k-points, bands at 7 k-points): 10 s on 16 vCPUs (AMD EPYC).", "HSE06 single point (8 atoms, 16 k-points): 24 s on 16 vCPUs (Intel Xeon).", "HSE06+SOC single point (8 atoms, 16 k-points): 49 s on 16 vCPUs (AMD EPYC).", "Together these used 22 vCPU-minutes."]}}